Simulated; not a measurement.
{"formula": "Mg5NiPd6", "space_group": "Immm", "property": "orbital make-up of the electronic states", "method": {"name": "r²SCAN, with Löwdin's projections of the states", "program": "our DFT code", "known_error": "In our tests on 61 crystals, our DFT code and VASP agreed within 0.05 eV on a centre and 1 point on a share nine times in ten, but another choice of orbitals often changes a share by 10 to 60% of itself, and typically moves a centre by 0.1 eV, or by 0.3 for an early metal's d and 0.7 for a metal's p."}, "notes": ["Our DFT code projects the states on free atoms' orbitals, made orthogonal by Löwdin's method, and our own script averages over energy, so counts and shares are approximate.", "A shell's centre is the mean energy of the middle 80% of its filled states, over all its element's atoms, and its marks are the means around their 10% and 90% points. Its count includes its share of the bonds, so a formally empty shell has one too.", "Energies are from the Fermi level, and states are counted down to −12 eV. A shell may have gaps between its marks, so its centre is a mean and needn't be a level. Weight in a distant band can pull a mark far out, and the centre too.", "Densities of states are of both spins, and are converged to about 5%, except beside narrow peaks and in dips. Those at the Fermi level are averaged over about 0.1 eV, so beside a steep edge they take in its tail.", "The remaining notes are on the crystal's structure and ground state.", "r²SCAN can give a metal moments that are too large, or that the real one lacks, and can choose the wrong order."], "caution": "Some of these results are doubtful; see the notes after them.", "values": {"filled_shells": {"Ni 3d": {"electrons_per_atom": 8.9, "centre_eV": -1.32, "lower_mark_eV": -3.5, "upper_mark_eV": -0.4}, "Pd 4d": {"electrons_per_atom": 9.6, "centre_eV": -3.28, "lower_mark_eV": -4.6, "upper_mark_eV": -1.9}}, "states_at_the_fermi_level_per_eV_per_atom": 0.41, "mean_states_per_eV_per_atom_in_ranges_from_the_fermi_level": {"−1.5 to 0 eV": 0.65, "−0.3 to 0 eV": 0.44, "0 to 0.3 eV": 0.43, "0 to 1.5 eV": 0.35}, "shares_at_the_fermi_level_percent": {"Ni 3d": 26, "Pd 4d": 23, "the rest": 51}, "states_at_the_fermi_level_per_eV_per_atom_of_its_element": {"Ni 3d": 1.28, "Pd 4d": 0.19}}, "structure": {"cell": {"a": 4.452, "b": 6.086, "c": 13.361}, "sites": [["Mg", "2a", 0, 0, 0], ["Mg", "4i", 0, 0, 0.3338], ["Mg", "4j", 0.5, 0, 0.1658], ["Ni", "2d", 0.5, 0, 0.5], ["Pd", "4h", 0, 0.2401, 0.5], ["Pd", "8l", 0, 0.2542, 0.164]], "relaxed_in": "r²SCAN", "starting_structure": "a calculated one from the Alexandria database"}, "ground_state": {"method": "r²SCAN", "program": "our DFT code", "energy_above_hull_meV_per_atom": 39, "magnetic_order": "ferromagnetic", "kind_of_order_is_decided_in_this_method": false}, "notes_on_the_results": {"notes": ["Within 1.5 eV of the Fermi level the density of states, per eV and atom and averaged over about 0.1 eV, is highest (1.02) at −1.15 eV. Within 1.5 eV of the Fermi level it is lowest (0.30) at the upper end of that range.", "The rest of the states lies in shells that aren't named, such as most elements' outer s, or in no orbital, as between the atoms. At the Fermi level it is so large that the named shells are a poor description. Most metals' empty p shells aren't projected on, so their neighbours' counts and shares take in part of that weight.", "The remaining notes are on the crystal's structure and ground state.", "Started from a learned potential's guess instead, DFT relaxes the crystal into another form, with space group Immm and 15.11 Å³ per atom, which is 3 meV per atom lower.", "The magnetic order is undecided, since the lowest states are too close to rank with confidence."]}, "run_times": {"this_property": ["Our DFT code, r²SCAN single point with density of states (12 atoms, 9×9×9 k-mesh, 16×16×16 k-mesh for the density of states, spin-polarised): 1.7 min on 16 vCPUs (AMD EPYC)."]}}